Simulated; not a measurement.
{"formula": "Ca4Al6WO16", "space_group": "I-4", "property": "band gap", "method": {"name": "HSE06, without phonons or spin–orbit coupling, but for the values that name the coupling", "program": "dft"}, "notes": ["The change that spin–orbit coupling makes to the gap is from HSE06 made self-consistent with it."], "values": {"band_gap_eV": 5.7, "gap_type": "direct", "valence_top_at": "Γ", "conduction_bottom_at": "Γ", "least_direct_gap_eV": 5.7, "band_gap_with_spin_orbit_eV": 5.7, "least_direct_gap_with_spin_orbit_eV": 5.7}, "structure": {"cell": {"a": 9.249, "c": 9.456}, "sites": [["Ca", "8g", 0.2137, 0.2494, 0.0164], ["Al", "2a", 0, 0, 0], ["Al", "2b", 0, 0, 0.5], ["Al", "8g", 0.0158, 0.2476, 0.7437], ["W", "2c", 0, 0.5, 0.25], ["O", "8g", 0.0153, 0.8434, 0.9024], ["O", "8g", 0.0209, 0.3448, 0.1412], ["O", "8g", 0.0688, 0.1496, 0.5942], ["O", "8g", 0.1484, 0.667, 0.7081]], "relaxed_in": "r²SCAN", "starting_structure": "a calculated one from the Alexandria database"}, "ground_state": {"method": "r²SCAN", "program": "dft", "energy_above_hull_meV_per_atom": 35, "band_gap_eV": 4.62, "band_gap_with_spin_orbit_eV": 4.62, "magnetic_order": "none"}, "notes_on_the_results": {"on_the_method": {"known_error": "In our tests on 35 oxides of early transition metals to which it gave over 4 eV, HSE06's gap was always wider than the measured one, mostly an edge of absorption, by 1.0 eV on average."}}, "run_times": {"this_property": ["HSE06 single point with band energies (27 atoms, 16 k-points, bands at 2 k-points): 35 s on 16 vCPUs (AMD EPYC).", "HSE06 single point (27 atoms, 2×2×2 k-mesh): 7 s on 16 vCPUs (AMD EPYC).", "HSE06+SOC single point (27 atoms, 2×2×2 k-mesh): 56 s on 16 vCPUs (AMD EPYC).", "Together these used 26 vCPU-minutes."]}}